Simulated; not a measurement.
{"formula": "RbNa4Br5", "space_group": "C2/m", "property": "band gap", "method": {"name": "HSE06, without phonons or spin–orbit coupling, but for the values that name the coupling", "program": "dft"}, "notes": ["The change that spin–orbit coupling makes to the gap is from HSE06 made self-consistent with it."], "structure": {"cell": {"a": 14.291, "b": 4.273, "c": 10.713, "beta": 119.5}, "sites": [["Rb", "2a", 0, 0, 0], ["Na", "4i", 0.2007, 0, 0.7861], ["Na", "4i", 0.4052, 0, 0.5987], ["Br", "2c", 0, 0, 0.5], ["Br", "4i", 0.2076, 0, 0.3204], ["Br", "4i", 0.3869, 0, 0.1187]], "relaxed_in": "r²SCAN+rVV10", "starting_structure": "a calculated one from the Alexandria database"}, "values": {"band_gap_eV": 5.35, "gap_type": "direct", "valence_top_at": "Γ", "conduction_bottom_at": "Γ", "least_direct_gap_eV": 5.35, "band_gap_with_spin_orbit_eV": 5.17, "least_direct_gap_with_spin_orbit_eV": 5.17}, "ground_state": {"method": "r²SCAN+rVV10", "program": "dft", "energy_above_hull_meV_per_atom": 29, "band_gap_eV": 4.79, "magnetic_order": "none"}, "notes_on_the_results": {"on_the_method": {"known_error": "In our tests on ten ionic halides to which it gave 4 to 6 eV, HSE06 was 1.1 to 2.6 eV narrower than the measured band gap."}}, "run_times": {"this_property": ["HSE06 single point with band energies (10 atoms, 24 k-points, bands at 3 k-points): 5 s on 16 vCPUs (AMD EPYC).", "r²SCAN+SOC single point with band energies (10 atoms, 24 k-points, with a search for the band edges over many further k-points): 6 s on 16 vCPUs (AMD EPYC).", "HSE06+SOC single point (10 atoms, 24 k-points): 56 s on 16 vCPUs (Intel Xeon).", "r²SCAN single point, 2 runs (10 atoms): 3 s (36 k-points) and 14 s (144 k-points) on 4 vCPUs.", "r²SCAN single point with band energies (10 atoms, 36 k-points, bands at 86 k-points): 7 s on 16 vCPUs (AMD EPYC).", "r²SCAN single point with band energies (10 atoms, 36 k-points, bands at 5 k-points): 3 s on 4 vCPUs (AMD EPYC).", "Together these used 21 vCPU-minutes."]}}